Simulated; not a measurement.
{"formula": "CsBaVF6", "space_group": "Imma", "property": "relaxed structure and formation energy", "method": {"name": "r²SCAN+U (U = 1 eV on V)", "program": "dft", "known_error": "On oxides and halides with a U in our tests, it missed measured formation enthalpies by 0.03 eV per atom and volumes by 1% on average. Its competing phases and elements may have used any of our builds. Put on one zero, their energies agreed within 0.13 meV per atom in nine of ten, but about one magnetic run in fifty ended in another state."}, "notes": ["A learned potential took the relaxation's first steps, and DFT finished it. No distortion of lower symmetry was looked for, except any that an order of spins or orbitals brings, so the crystal may be unstable against one.", "The hull is built from a list of measured and predicted phases of these elements, in the same method. Most of those were relaxed by a learned potential and then loosely by DFT, which in a few left the potential's cell as it was.", "The energies of the metals with a U, and of O₂, F₂ and Cl₂, each have a shift that is fitted to measured formation enthalpies.", "In our tests on fluorides of Cr and Co, the method favoured the metal's higher valence by about 0.2 eV per metal atom, which bears on the energy above the hull.", "A label such as F1 counts that element's sites, in the structure's order.", "The formation energy is relative to bcc Cs, bcc Ba, V's fitted energy and F₂'s fitted energy.", "Our list of phases has no other structure of this formula, so none was compared.", "In our tests on five chlorides and bromides, the gap in r²SCAN with a U was up to 1.5 eV too narrow. We have tested no fluoride, whose gap may be several eV too narrow.", "r²SCAN+U can choose the wrong magnetic order, or give one to a crystal that really has none."], "caution": "Some of these results are doubtful; see the notes after them.", "structure": {"cell": {"a": 7.702, "b": 8.46, "c": 10.516}, "sites": [["Cs", "4e", 0, 0.25, 0.5932], ["Ba", "4a", 0, 0, 0], ["V", "4c", 0.25, 0.25, 0.25], ["F", "4e", 0, 0.25, 0.1868], ["F", "4e", 0, 0.25, 0.8711], ["F", "16j", 0.211, 0.0902, 0.3753]], "relaxed_in": "r²SCAN+U (U = 1 eV on V)", "before_relaxation": {"source": "a calculated one from the Alexandria database", "space_group": "Imma", "cell": {"a": 7.874, "b": 8.599, "c": 10.686}, "sites": [["Cs", "4e", 0, 0.25, 0.5949], ["Ba", "4a", 0, 0, 0], ["V", "4c", 0.25, 0.25, 0.25], ["F", "4e", 0, 0.25, 0.1893], ["F", "4e", 0, 0.25, 0.8711], ["F", "16j", 0.2142, 0.0899, 0.3763]]}}, "values": {"formation_energy_eV_per_atom": -3.534, "energy_above_hull_meV_per_atom": 22, "band_gap_eV": 2.08, "gap_is_direct": true, "least_direct_gap_eV": 2.08, "density_g_per_cm3": 4.22, "volume_Å3_per_atom": 19.03, "magnetic_order": "antiferromagnetic", "kind_of_order_is_decided_in_this_method": true, "net_moment_μB_per_formula_unit": 0.0, "dimensions_of_bonding": 3, "is_polar": false, "nearest_neighbours_Å": {"V–F": 1.91, "Ba–F": 2.51, "Cs–F": 2.92}, "neighbours": {"Cs": "11 F (9 at 2.92 to 3.32 and 2 at 3.87 Å) [1 more F at 4.27 Å]", "Ba": "8 F (2 at 2.51, 4 at 2.69 and 2 at 2.89 Å) [distorted BaF₈ hexagonal bipyramid]", "V": "6 F (4 at 1.91 and 2 at 2.04 Å) [VF₆ octahedron, angles 86 to 94°]", "F1": "2 V at 2.04 Å (142° apart) and 2 Ba at 2.89 Å", "F2": "2 Ba at 2.51 Å (115° apart) and 3 Cs (1 at 2.92 and 2 at 3.87 Å)", "F3": "1 V at 1.91 Å, 1 Ba at 2.69 Å and 2 Cs at 3.12 and 3.32 Å"}, "shortest_distances_of_other_pairs_Å": {"V–V": 3.85, "Ba–V": 3.88}, "lowest_mixture_of_other_formulas": [{"formula": "Cs2VF5", "space_group": "P4/mmm", "share_of_atoms": 0.444, "formation_energy_eV_per_atom": -3.203, "structure_is_by_analogy": true}, {"formula": "BaVF5", "space_group": "P2_12_12_1", "share_of_atoms": 0.389, "formation_energy_eV_per_atom": -3.684, "structure_is_by_analogy": true}, {"formula": "BaF2", "space_group": "Fm-3m", "share_of_atoms": 0.167, "formation_energy_eV_per_atom": -4.197, "structure_is_from": "the Materials Project"}], "energy_above_that_mixture_meV_per_atom": 22}, "notes_on_the_results": {"notes": ["Through its 8 F, Ba shares edges with 2 Ba and 4 V. Through its 6 F, V shares edges with 4 Ba, and corners with 2 V (V–F–V 142°). That count leaves out Cs.", "Occupations of the d shells' natural orbitals, out of 1 for each spin, with U = 1 eV on V: V, majority 0.99 × 2, 0.24, 0.16, 0.13 and minority 0.20, 0.15, 0.10, 0.07 × 2.", "The electrons with a U may settle in several states, and this is the lowest that a search found in this cell.", "The band gap is direct, at the zone-boundary point k = (0, 0, 1). The valence bands are as high at the zone-boundary point k = (0.5, 0, 0.5), to within 0.01 eV. The conduction bands are as low at the zone-boundary point k = (0.5, 0, 0.5), to within 0.01 eV. Here k is in the reciprocal axes of the conventional cell."]}, "run_times": {"relaxation_and_ground_state": ["The learned potential PET-OMat, first guess at the structure, which DFT may not use (18 atoms): 13 s on 4 vCPUs (AMD EPYC).", "r²SCAN+U single point, 10 runs (spin-polarised): from 9 s (18 atoms, 3×3×3 k-mesh, light settings) to 31 s (18 atoms, 3×3×3 k-mesh) on 4 vCPUs, summing to 2.8 min.", "r²SCAN+U single point, 5 runs (spin-polarised): from 12 s (18 atoms, 5×5×5 k-mesh) to 19 s (36 atoms, 16 k-points, light settings) on 16 vCPUs, summing to 79 s.", "r²SCAN+U search for the lowest filling of the orbitals, 2 runs (18 atoms, 2×2×2 k-mesh, spin-polarised, light settings): 15 to 43 s each on 4 vCPUs.", "r²SCAN+U relaxation (18 atoms, 3×3×3 k-mesh, spin-polarised, 5 steps): 15 s on 16 vCPUs (Intel Xeon).", "r²SCAN+U single point (18 atoms, 3×3×3 k-mesh, light settings): 9 s on 4 vCPUs (AMD EPYC).", "r²SCAN+U single point with band energies, 2 runs (18 atoms, 5×5×5 k-mesh, spin-polarised): 34 s (bands at 42 k-points) and 36 s (bands at 68 k-points) on 16 vCPUs (Intel Xeon).", "Together these used 60 vCPU-minutes."]}}